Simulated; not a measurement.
{"formula": "PbCu6O2(SeO3)2Cl5", "space_group": "C2/m", "property": "magnetic ordering temperature, exchange couplings and magnons", "method": {"name": "r²SCAN+U+rVV10 (U = 3 eV on Cu) fit to collinear orders' energies, with a classical Monte Carlo", "program": "The DFT code and UppASD 6.0.2", "known_error": "Our tests had too few crystals with such spins to give its error."}, "notes": ["The couplings are from the energies of collinear orders, with the relaxed crystal held. 21 runs were made, in cells of up to 88 atoms. The k-meshes have 8 to 24 points.", "The magnons are from linear spin-wave theory without anisotropy.", "Without a U, this fit gave KCuF₃ five times its measured temperature, so with spins on Cu its temperatures may be far too high.", "The Curie–Weiss temperature is much rougher than an ordering temperature, and can have the wrong sign where couplings compete.", "A coupling's neighbours are the number of such pairs that an atom of its first site has, on average.", "With the same couplings, quantum spins S would have mean-field and Curie–Weiss temperatures (S + 1)/S times as large as these classical ones.", "With a U the couplings and magnons may still be too strong. Classical spins order too low, which can hide that in the temperature.", "An element's sites are numbered as they come in the structure.", "The values leave out spin–orbit coupling.", "The remaining notes are on the crystal's structure and ground state.", "In our tests on ten oxides and oxychlorides of divalent Cu, the gap in r²SCAN with a U missed measured ones by 0.4 eV on average, and was from 1.0 too narrow to 0.4 too wide.", "r²SCAN+U+rVV10 can choose the wrong magnetic order, or give one to a crystal that really has none.", "Where Cu is beyond divalent, the gap and the moments can be false: r²SCAN with a U gave both to LaCuO₃, whose films are paramagnetic metals (Wang et al., arXiv:2504.07369, 2025)."], "caution": "Some of these results are doubtful; see the notes after them.", "structure": {"cell": {"a": 18.312, "b": 6.056, "c": 15.375, "beta": 119.27}, "sites": [["Pb", "4i", 0.207, 0, 0.3611], ["Cu", "2a", 0, 0, 0], ["Cu", "2d", 0, 0.5, 0.5], ["Cu", "4i", 0.0683, 0, 0.4655], ["Cu", "4i", 0.3482, 0, 0.1636], ["Cu", "4i", 0.4389, 0, 0.0444], ["Cu", "8j", 0.0134, 0.2458, 0.2565], ["Se", "4i", 0.1305, 0, 0.7091], ["Se", "4i", 0.3556, 0, 0.7996], ["Cl", "4i", 0.0632, 0, 0.917], ["Cl", "4i", 0.2124, 0, 0.5598], ["Cl", "4i", 0.2339, 0, 0.1806], ["Cl", "4i", 0.3001, 0, 0.9912], ["Cl", "4i", 0.4138, 0, 0.5543], ["O", "4i", 0.0546, 0, 0.5841], ["O", "4i", 0.0692, 0, 0.3425], ["O", "4i", 0.4395, 0, 0.918], ["O", "4i", 0.4588, 0, 0.1772], ["O", "8j", 0.0951, 0.2199, 0.7454], ["O", "8j", 0.1179, 0.2836, 0.2503]], "relaxed_in": "r²SCAN+U+rVV10 (U = 3 eV on Cu)", "starting_structure": "a measured one from the Crystallography Open Database"}, "values": {"neel_temperature_K": null, "mean_field_temperature_K": 122, "curie_weiss_temperature_K": -36, "model_keeps_the_order": true, "magnon_bandwidth_meV": 62, "fastest_magnon_speed_km_per_s": 5.4, "slowest_magnon_speed_km_per_s": 3.1, "mean_spins_with_what_they_induce_μB": {"Cu3": 1.0, "Cu4": 1.0, "Cu5": 1.0, "Cu6": 1.0}, "chief_couplings": [{"pair": "Cu6–Cu6", "distance_Å": 2.98, "neighbours": 1, "spins": "parallel", "J_meV": 4.0}, {"pair": "Cu6–Cu6", "distance_Å": 3.08, "neighbours": 1, "spins": "parallel", "J_meV": 4.2}, {"pair": "Cu4–Cu5", "distance_Å": 3.01, "neighbours": 1, "spins": "parallel", "J_meV": 8.7}, {"pair": "Cu4–Cu5", "distance_Å": 5.53, "neighbours": 2, "spins": "opposed", "J_meV": -0.5}, {"pair": "Cu4–Cu6", "distance_Å": 3.05, "neighbours": 2, "spins": "opposed", "J_meV": -11.3}, {"pair": "Cu5–Cu5", "distance_Å": 3.14, "neighbours": 1, "spins": "opposed", "J_meV": -25.1}, {"pair": "Cu3–Cu3", "distance_Å": 3.16, "neighbours": 1, "spins": "opposed", "J_meV": -30.8}, {"pair": "Cu3–Cu6", "distance_Å": 3.22, "neighbours": 2, "spins": "parallel", "J_meV": 3.2}, {"pair": "Cu3–Cu6", "distance_Å": 5.39, "neighbours": 2, "spins": "parallel", "J_meV": -0.48}, {"pair": "Cu3–Cu6", "distance_Å": 5.39, "neighbours": 2, "spins": "opposed", "J_meV": 0.5}, {"pair": "Cu5–Cu6", "distance_Å": 3.24, "neighbours": 2, "spins": "opposed", "J_meV": 3.2}, {"pair": "Cu5–Cu6", "distance_Å": 5.34, "neighbours": 2, "spins": "opposed", "J_meV": -0.6}]}, "ground_state": {"method": "r²SCAN+U+rVV10", "program": "dft", "energy_above_hull_meV_per_atom": 13, "magnetic_order": "antiferromagnetic"}, "notes_on_the_results": {"notes": ["They are fitted to E = −Σ J e·e over pairs of unit vectors, so a positive J favours parallel spins. There are 16 couplings, out to 5.5 Å, which take in those of longer bonds. Of the couplings, 4 are too small to tell from none, and taken as none. The fit misses the energies by 0.20 meV per spin, where those energies span 27 meV per spin.", "All of one atom's couplings add up to: Cu3 +35.2, Cu4 +32.4, Cu5 +29.5, Cu6 +19.2 meV. In such a sum each counts as positive where it favours this order. In the model, parallel spins lie 18 meV per spin above this order, with the structure held.", "In the model this order is stable against every small turn, so no spiral, canting or other order lies lower.", "In a classical Monte Carlo (UppASD) it orders at 26 K, against 122 K in mean field. Many other orders have almost the same energy, and the order in which the simulated sample began may only be frozen in, so the Monte Carlo's figure is an upper bound."]}, "run_times": {"this_property": ["r²SCAN+U+rVV10 single point, 21 runs (spin-polarised): from 24 s (44 atoms, 24 k-points) to 3.4 min (88 atoms, 8 k-points) on 16 vCPUs, summing to 22 min.", "UppASD, classical Heisenberg Monte Carlo temperature scan with the model's ground state and spin waves (10 spins and 36 couplings per cell, supercells of some thousands of spins): 17 s on 16 vCPUs (Intel Xeon).", "Together these used 5.9 vCPU-hours."]}}